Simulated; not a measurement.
{"formula": "YZrIr", "space_group": "Pnma", "property": "optical response and colour of a metal", "method": {"name": "r²SCAN", "program": "dft", "known_error": "In our tests on 21 metals, its reflectance near 633 nm missed the measured one by 4 percentage points in the median, but by 19 to 28 in copper, TiN and AuAl₂, and in an earlier test by 38 in VN."}, "notes": ["The spectrum is that of independent particles, without local fields or spin–orbit coupling. The free electrons' damping isn't calculated, but taken as 0.1 eV. The transitions between bands are smeared by 0.1 eV, and their lifetimes, which would smooth peaks and dips, are left out.", "A reflectance is a flat surface's at normal incidence, and the colour is that of its mirror reflection in daylight. They and ε are means over polarisations. The film is free-standing and has that mean ε, and the sunlight is AM1.5G. The sphere is far smaller than the wavelength, and a value for a range is a mean over photon energy. The dip is the lowest clear local minimum from 390 to 750 nm, and its place is only rough.", "The lowest plasmon is taken as the first energy at which ε₁ rises through zero with an ε₂ under 2, or under 5 if that zero is sharp. The strongest peak of energy loss can lie far higher. Over 8 eV ε₁ often grazes zero, so the plasmon can be many eV wide, and another zero could have counted. Its energy hasn't been tested against measurement."], "values": {"unscreened_plasma_energy_of_free_electrons_eV": 2.56, "least_unscreened_plasma_energy_over_polarisations_eV": 2.18, "polarisation_of_plasmon_and_onset": "along b", "lowest_plasmon_eV": 13.65, "interband_onset_eV": null, "reflectance_percent": {"450 nm": 43, "550 nm": 43, "633 nm": 47, "650 nm": 47}, "permittivity_at_633_nm": {"ε1": 4.1, "ε2": 16}, "dip_in_reflectance": {"wavelength_nm": 490, "reflectance_percent": 39}, "interband_ε2": {"0.5 eV": 66, "0.75 eV": 40, "1 eV": 24, "1.25 eV": 18, "1.5 eV": 18, "2 eV": 16, "3 eV": 14, "5 eV": 11}, "colour_CIELAB": {"L*": 72, "a*": 5, "b*": 2, "C*": 5}, "sunlight_absorbed_by_an_opaque_piece_percent": 50, "daylight_through_a_10_nm_film_percent": 31, "width_of_hyperbolic_range_eV": 0.0, "absorption_of_a_small_sphere_in_water_um2_per_um3": {"400 to 700 nm": 14, "700 to 1350 nm": 6.8}, "mean_interband_ε2_from_800_to_2500_nm": 30}, "structure": {"cell": {"a": 7.062, "b": 4.589, "c": 8.288}, "sites": [["Y", "4c", 0.0133, 0.25, 0.1772], ["Zr", "4c", 0.1422, 0.25, 0.5769], ["Ir", "4c", 0.2706, 0.25, 0.9114]], "relaxed_in": "r²SCAN", "starting_structure": "a guess, made by putting other elements into another crystal's structure, and relaxing or resizing it with learned potentials"}, "ground_state": {"method": "r²SCAN", "program": "dft", "energy_above_hull_meV_per_atom": 0, "magnetic_order": "none"}, "notes_on_the_results": {"notes": ["The free electrons' plasma energy is 2.56 eV (2.2 along a, 3.2 along b and 2.2 along c). The plasmon is given for light polarised along b, where the crystal conducts best. That polarisation's ε₁ first rises through zero at 1.10 eV, but with an ε₂ of 15 that is too damped to count as a plasmon. The lowest zero that is sharp, or has little loss, is the plasmon at 13.65 eV.", "Up to 8 eV, the mean ε₂ of the transitions between bands has a local peak of 16 at 4.4 eV. For light polarised along b, the ε₂ of the transitions between bands is already over 1 at 0.3 eV, the lowest energy that is looked at, so no onset is given. A clear window, in which it stays under 1 just above the plasmon, is looked for only where the plasmon lies under 5 eV.", "At 633 nm, depending on the polarisation, it reflects 47% along a, 49% along b and 46% along c, a contrast of 4 points by the unrounded values.", "The absorption of a small sphere of it in water has no strong, clear peak between 0.5 and 5 eV, but rises to 50 μm² per μm³ by 5 eV. The sphere's plasmon needs ε₁ near −3.5 and a small ε₂.", "From 1.11 eV to 1.25 eV, ε₁ is negative for one polarisation and positive for another, and that is the widest of several such stretches. But to count as hyperbolic it has to be larger in size than ε₂ in both, and no such range is 0.05 eV wide. Within that stretch it comes nearest at 1.14 eV, where ε is −2.8 + 26i along a, 1.5 + 15i along b and −1.8 + 19i along c."]}, "run_times": {"this_property": ["r²SCAN single point with independent-particle optics (12 atoms, 224 k-points, 112-point k-mesh for the optics, 218 bands, k·p interpolation between the k-points): 2.8 min on 4 vCPUs (AMD EPYC)."]}}